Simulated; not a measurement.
{"formula": "Cr4AlB6", "space_group": "Cmmm", "property": "surface energy and work function", "of": {"face": "(0 0 1)", "terminations": ["half a plane of Cr, with AlB6 at 1.50 Å beneath it as cut", "half a plane of Cr, with AlB6 at 1.50 Å beneath it as cut"]}, "method": {"name": "r²SCAN on a slab", "program": "dft", "known_error": "In our r²SCAN tests on four faces of Fe and Ni, work functions were 0.25 to 1.0 eV too low, and Fe's mean surface energy matched measurement; other magnets' are untested."}, "notes": ["Those differ slightly, which adds to the error of any difference between the runs, and can by itself fail a check.", "The slab was started in the crystal's magnetic order, and no other was tried at the face.", "The surface stress is rough: in our test on one face of a metal, it went from 0.8 to 1.9 N/m with the mesh and the thickness.", "The moments are sizes, for each element's outermost atoms, however deep those lie. Each is within a sphere whose radius is about 0.4 of its atom's shortest bond, so a change in that bond at the face changes the value by that alone.", "The cut leaves half of one plane on each side, and a face that ends in a whole plane can have very different values.", "The cut breaks 57.8 Cr–B (2.14 to 2.30 Å), 25.7 Cr–Cr (2.78 to 3.00 Å) and 12.8 Cr–Al (2.65 Å) bonds per nm², for the two new faces together.", "The slab's two sides end in the same planes, but their atoms may lie differently, so its energy and stress are their means, and any pair of numbers has one for each.", "The slab is bare and stoichiometric. A learned potential (PET-OMat) chose its cut and starting positions, from which r²SCAN relaxed it, with its middle held. A reconstruction may have been missed, and no other thickness was tried.", "The remaining notes are on the crystal's structure and ground state.", "r²SCAN can give a metal moments that are too large, or that the real one lacks, and can choose the wrong order."], "structure": {"cell": {"a": 2.949, "b": 21.139, "c": 2.996}, "sites": [["Cr", "4i", 0, 0.0764, 0], ["Cr", "4i", 0, 0.3123, 0], ["Al", "2c", 0.5, 0, 0.5], ["B", "4j", 0, 0.1484, 0.5], ["B", "4j", 0, 0.2298, 0.5], ["B", "4j", 0, 0.3951, 0.5]], "relaxed_in": "r²SCAN", "starting_structure": "a calculated one from the Materials Cloud three-dimensional crystals database, as copied in the data set Massive Atomic Diversity", "slab": {"atoms": 44, "thickness_A": 12.0, "surface_cell": {"a": 2.95, "b": 10.67, "gamma": 82.1}}}, "values": {"mean_surface_energy_J_per_m2": 3.01, "work_function_eV": [4.03, 4.24], "mean_tensile_surface_stress_averaged_over_directions_N_per_m": 0.6, "outer_atoms_move_out_from_slab_middle_A": [{"Cr": -0.14}, {"Cr": 0.05}], "moment_within_spheres_of_topmost_atoms_μB": [{"Cr": 2.47}, {"Cr": 3.18}], "their_moment_within_spheres_in_the_crystal_μB": [{"Cr": 1.83}, {"Cr": 0.43}]}, "ground_state": {"method": "r²SCAN", "program": "dft", "energy_above_hull_meV_per_atom": 0, "magnetic_order": "ferrimagnetic"}, "notes_on_the_results": {"notes": ["Another cut of this face gives 3.11 J/m², as the mean of its two sides.", "Another cut of this face gives 3.08 J/m²."]}, "run_times": {"this_property": ["The learned potential PET-OMat, first guess at the structure, which DFT may not use (11 atoms): 10 s on 4 vCPUs (Intel Xeon).", "The learned potential PET-OMat, screening and relaxations of candidate slabs, 4 runs: from 26 s (at most 96 atoms, 1 face) to 2.5 min (at most 96 atoms, 14 faces) on 16 vCPUs (Intel Xeon), summing to 4.2 min.", "r²SCAN relaxation in a fixed cell, with its SCF unconverged (66 atoms, 39 k-points, spin-polarised, cell with vacuum): 19 min on 16 vCPUs (AMD EPYC).", "r²SCAN relaxation in a fixed cell, unfinished (66 atoms, 39 k-points, spin-polarised, cell with vacuum): 5.0 h on 32 vCPUs (AMD EPYC).", "r²SCAN relaxation in a fixed cell, 4 runs (spin-polarised, cell with vacuum): from 20 s (11 atoms, 169 k-points, 5 steps) to 2.4 min (44 atoms, 52 k-points, 7 steps) on 16 vCPUs (AMD EPYC), summing to 5.5 min.", "r²SCAN single point, 7 runs (spin-polarised): from 19 s (11 atoms, 361 k-points, cell with vacuum) to 3.2 min (44 atoms, 114 k-points, cell with vacuum) on 16 vCPUs (AMD EPYC), summing to 9.2 min.", "r²SCAN relaxation in a fixed cell (44 atoms, 52 k-points, spin-polarised, cell with vacuum, 5 steps): 18 min on 16 vCPUs (AMD EPYC).", "r²SCAN single point (44 atoms, 114 k-points, spin-polarised, cell with vacuum): 6.2 min on 16 vCPUs (AMD EPYC).", "Together these used 177 vCPU-hours.", "These runs were for 6 cuts of its faces together."]}}